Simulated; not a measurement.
{"formula": "SrCoO3", "space_group": "C222_1", "property": "altermagnetism and spin splitting", "method": {"name": "r²SCAN+U (U = 2.3 eV on Co)", "program": "dft", "known_error": "Its classing of a given order agreed with a second analysis for all 137 antiferromagnets in our tests, and r²SCAN overstated the largest splitting by 40% in the one metal that we set against photoemission (Yang et al., arXiv:2405.12575)."}, "notes": ["The remaining notes are on the crystal's structure and ground state.", "In our tests on oxides, the gap in r²SCAN with a U missed measured ones by 0.5 eV on average, and was about as often too wide as too narrow.", "r²SCAN+U can choose the wrong magnetic order, or give one to a crystal that really has none."], "caution": "The crystal's structure or ground state is in some doubt; see the notes after the results.", "values": {"is_altermagnet": true, "largest_spin_moment_within_a_sphere_μB": 0.96, "wave_type": "d", "mean_splitting_in_the_top_1_eV_of_filled_states_eV": 0.014, "mean_splitting_in_the_bottom_1_eV_of_empty_states_eV": 0.022, "largest_splitting_in_those_filled_states_eV": 0.105, "is_clearly_below_other_sorts_of_order": true, "best_other_order_less_best_altermagnet_meV_per_magnetic_atom": 2.9}, "measured": ["Measured on SrCoO3 (cubic perovskite, Pm-3m): ordered moment 2.5 μB (single crystal, for Co, high-pressure synthesis)."], "structure": {"cell": {"a": 5.452, "b": 9.316, "c": 8.989}, "sites": [["Sr", "4a", 0.0226, 0, 0], ["Sr", "4b", 0, 0.3355, 0.25], ["Co", "8c", 0.0158, 0.3342, 0.8874], ["O", "4a", 0.5527, 0, 0], ["O", "4b", 0, 0.8161, 0.25], ["O", "8c", 0.1917, 0.2461, 0.4836], ["O", "8c", 0.2251, 0.4085, 0.7372]], "relaxed_in": "r²SCAN+U (U = 2.3 eV on Co)", "starting_structure": "a calculated one from the Open Quantum Materials Database"}, "ground_state": {"method": "r²SCAN+U", "program": "dft", "energy_above_hull_meV_per_atom": 39, "magnetic_order": "antiferromagnetic"}, "notes_on_the_results": {"notes": ["In the calculated order, spins are opposed in all of the Co–Co pairs at 2.48 Å. The real crystal's pattern can be another.", "It is an altermagnet, of d-wave type. No translation or inversion takes one spin's atoms to the other's, but a twofold rotation does. So the two spins' bands are split, with a sign that changes across two surfaces through Γ. Of the orders that were searched, the best that isn't an altermagnet lies 3.4 meV per Co higher. An order that alternates from cell to cell is no altermagnet. For each of the 5 distinct ways to double the cell, the one that is most like this order was also run, with no atom moved from this order's own relaxed structure. The lowest of those, which alternates across the (110) planes, lies 2.9 meV per Co higher. The energy that is given for the best other order counts the lowest of the doubled cells too.", "The splittings leave out spin–orbit coupling, and are between each band and the same band of the other spin at its k-point. A mean splitting is over a mesh of 1,009 k-points that is skewed to keep off the planes where symmetry allows no splitting. The largest splitting found in the top 1 eV of the filled states is 0.10 eV, between −0.69 and −0.59 eV from the valence top, at a point near k = (0.06, 0.7, 0.21). Bands are paired in order of energy, which understates a splitting where they cross. Here k is in the reciprocal axes of the conventional cell.", "The remaining notes are on the crystal's structure and ground state.", "Another structure of this formula, one built by analogy with a form of BaSr₃Co₄O₁₂, in space group Pnma, lies 36 meV per atom below the crystal."]}, "run_times": {"this_property": ["r²SCAN+U single point with band energies, 2 runs (20 atoms, 180 k-points, bands at 252 k-points, spin-polarised): 1.7 to 2.1 min each on 16 vCPUs (Intel Xeon).", "r²SCAN+U single point, 6 runs (spin-polarised): from 23 s (20 atoms, 128 k-points) to 2.2 min (40 atoms, 64 k-points) on 16 vCPUs, summing to 5.6 min.", "Together these used 2.5 vCPU-hours."]}}